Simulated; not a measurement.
{"what": "Decomposition of Al(CH3CH(CH2)CH3)2(iPr-amd) in the gas", "formula": "AlC16H35N2", "abbreviations": {"CH3CH(CH2)CH3": "isobutyl, bound by its CH2", "iPr-amd": "N,N'-diisopropylacetamidinate, C8H17N2"}, "about": "The first step by which one uncharged molecule falls into two, in the gas, which competes with atomic layer deposition. Routes of several steps, chains of radicals, reactions between molecules and those on surfaces weren't searched, and any of them can be far faster. The molecule is a precursor, a co-reactant or a possible by-product of a cycle that deposits a conductor, and may never have been made. Formulas show which atoms are joined, and no multiple bonds.", "method": {"program": "The DFT code, in Gaussian basis sets, with all electrons and scalar relativity (X2C), but for the values that are marked as in plane waves.", "search": "The learned potential OrbMol-v2 searched each species' shapes, conformers and spins. It also ranked the breaking of every bond outside a ring, and the usual eliminations, in which an atom or group moves through a ring of up to six to another that then leaves. It sought the saddles of up to six with low products. DFT followed the loss of each ligand from a metal, and what the potential found likeliest of the rest. Retro-ene steps, those that break two bonds of a ring, and most within one alkyl group weren't searched.", "structures": "The lowest few forms of each low spin, and the saddles, were relaxed in PBE0-D3(BJ), which also gave the harmonic vibrations. That used x2c-TZVPPall on C and H, and the energies' basis on other atoms.", "energies": "Single points on those structures, each with a search for lower electronic states, in x2c-TZVPPall (quadruple zeta from K on) with added diffuse functions, and with no counterpoise correction. Open shells are unrestricted, and so is a singlet where that lowers it. Each species has the spin that is lowest in ωB97M-V, which is the main method, and a saddle has the molecule's. ωB97M(2) is a double hybrid, which can fail badly for a partly filled d shell.", "plane_waves": "Four functionals that are used on metals' surfaces are shown for comparison, and enter no rate. They are PAW single points on the same structures and spins, with 10 Å or more between periodic images, and cutoffs centred on 510 or 570 eV. RPBE has no dispersion, and optB88-vdW is close kin to rev-vdW-DF2, so their agreement shows little.", "thermal_terms": "An ideal gas of rigid rotors with unscaled harmonic vibrations, in one conformer. The entropy of modes under about 100 cm⁻¹ is damped by Grimme's formula. All the methods share these terms, and the spin–orbit shift.", "charges_and_bond_orders": "Intrinsic charges come from the DFT code's own form of intrinsic atomic orbitals, and bond orders are Wiberg–Mayer indices in similar orbitals.", "rates": "A channel with a saddle has transition-state theory's rate, with no tunnelling. One without is a rough ceiling, as no path was calculated: the equilibrium constant, times the rate at which its products would rejoin at every collision of hard spheres 5 Å across. That ceiling and kT/h cap every channel. A barrier to rejoining, a change of spin or the need to line up can make the real rate lower by powers of ten. Each is then slowed to 100 Pa of N2 by Lindemann and Hinshelwood's formula, with strong collisions and harmonic states. They're forward rates alone, and an error of 10 kJ/mol changes one 8-fold at 300 °C. The shared entropies' error can be tenfold too, and isn't in the spread."}, "check_against_measurements": "A check on 9 measured activation energies (of β-hydride elimination from alkyls of B, Al and Ga, and of the decay of SiH4, Si2H6 and GeH4) missed its marks, as only 5 gave a saddle in PBE0. With ωB97M-V added for such saddles, 9 of the same cases give one, and ωB97M-V is off by a mean of 10 kJ/mol (6.3%), and most on Si2H6, whose saddle lies under its products. Its changes between like molecules are 83% off, and too few are clear for a verdict. On 36 measured main-group bond enthalpies (nearly all to H, halogens or alkyls, and none of them to Ga or In), ωB97M-V is off by a mean of 10 kJ/mol (3.1%), and passes the marks that were set beforehand. Against 5 measured rates of silanes' and aluminium alkyls' eliminations at high pressure, the rates were off by a mean factor of 18.1 in ωB97M-V, 19.8 in PBE0-D3(BJ) and 86.0 in r²SCAN-D4. As free-energy barriers, in ωB97M-V, 8 differences between them of over 0.2 eV (0.68 on average) were 29% off, and 100% had the right sign. So ωB97M-V missed our pass mark (tenfold, with differences under 50% off and 85% right in sign). No transition metal's rate was checked, nor the slowing at low pressure.", "searched": {"starts_of_the_molecule": 64, "channels_ranked_by_the_learned_potential": 30, "saddles_sought": 6, "saddles_that_it_found": 6}, "channels": [{"reaction": "Al(CH3CH(CH2)CH3)2(iPr-amd) → AlH(CH3CH(CH2)CH3)(iPr-amd) + CH3C(CH2)CH3", "how": "H moves from C to Al through a ring of 4 atoms, and the bond between that Al and C breaks", "products_less_the_molecule": {"enthalpy_at_298_K_kJ_per_mol": {"ωB97M-V": 108.6, "PBE0-D3(BJ)": 114.6, "r²SCAN-D4": 106.5, "ωB97M(2)": 107.5}, "agreement": "They agree on its sign, and span 8 kJ/mol, or 7% of ωB97M-V's.", "the_same_in_plane_waves": {"rev-vdW-DF2": 95.1, "r²SCAN+rVV10": 107.7, "optB88-vdW": 97.2, "RPBE": 54.0}, "PBE0-D3(BJ)_entropy_at_298_K_and_1_bar_J_per_mol_K": 187}, "saddle": {"notes": "It's the lowest of 40 tries with the learned potential, refined in PBE0-D3(BJ). Only the potential's own saddle, which lies close by, was followed downhill to both sides.", "over_the_molecule": {"enthalpy_at_298_K_kJ_per_mol": {"ωB97M-V": 186.3, "PBE0-D3(BJ)": 180.6, "r²SCAN-D4": 170.3, "ωB97M(2)": 189.8}, "agreement": "They agree on its sign, and span 20 kJ/mol, or 10% of ωB97M-V's.", "the_same_in_plane_waves": {"rev-vdW-DF2": 164.7, "r²SCAN+rVV10": 170.0, "optB88-vdW": 166.1, "RPBE": 174.7}, "PBE0-D3(BJ)_entropy_at_298_K_and_1_bar_J_per_mol_K": -14}, "in_PBE0-D3(BJ)": {"imaginary_wavenumber_cm⁻¹": 580, "breaking": [{"bond": "C–H", "length_Å": 1.654, "PBE0_order": 0.27}, {"bond": "Al–C", "length_Å": 2.224, "PBE0_order": 0.35}], "forming": [{"bond": "Al–H", "length_Å": 1.677, "PBE0_order": 0.48}], "atoms_Å": "Al 0.000 0.000 0.000; C 0.626 0.036 1.880; H -0.233 0.137 2.557; H 1.218 0.949 2.020; C 1.460 -1.168 2.326; H 2.254 -1.334 1.586; C 2.134 -0.928 3.672; H 1.381 -0.751 4.447; H 2.782 -0.050 3.636; H 2.740 -1.784 3.982; C 0.613 -2.431 2.387; H -0.177 -2.323 3.136; H 1.212 -3.304 2.659; H 0.130 -2.636 1.429; C 1.874 0.740 -0.941; H 2.111 0.066 -1.752; H 2.608 0.837 -0.151; C 0.987 1.794 -1.186; H -0.502 1.513 -0.523; C 1.142 3.063 -0.397; H 1.390 2.855 0.643; H 1.971 3.631 -0.833; H 0.241 3.675 -0.430; C 0.433 1.966 -2.573; H -0.466 2.584 -2.574; H 1.195 2.454 -3.188; H 0.198 1.004 -3.029; C -2.353 -2.872 -1.184; H -2.302 -3.015 -2.264; H -1.999 -3.792 -0.713; H -3.390 -2.720 -0.896; C -1.501 -1.721 -0.758; N -1.877 -0.753 0.038; C -3.169 -0.624 0.663; H -3.954 -0.955 -0.031; C -3.416 0.843 0.974; H -2.653 1.214 1.662; H -3.367 1.445 0.066; H -4.394 0.981 1.437; C -3.261 -1.471 1.927; H -4.242 -1.365 2.397; H -2.499 -1.156 2.643; H -3.097 -2.527 1.709; N -0.226 -1.564 -1.132; C 0.482 -2.523 -1.951; H -0.116 -3.439 -2.012; C 1.812 -2.904 -1.315; H 2.336 -3.637 -1.931; H 2.454 -2.030 -1.203; H 1.657 -3.333 -0.324; C 0.672 -2.014 -3.375; H 1.146 -2.774 -4.000; H -0.288 -1.749 -3.823; H 1.305 -1.125 -3.390"}}, "forward_rate_at_300_°C": {"log10_per_s_in_100_Pa_of_N2": {"ωB97M-V": -4.5, "PBE0-D3(BJ)": -3.9, "r²SCAN-D4": -3.0, "ωB97M(2)": -4.8}, "in_ωB97M-V": {"at_high_pressure": {"log10_per_s": -4.5, "Arrhenius_energy_kJ_per_mol": 194, "log10_of_the_prefactor_per_s": 13.3}, "log10_of_the_share_of_10_Pa_of_this_reactant_that_this_step_alone_would_split_at_equilibrium": 0.0}}}, {"reaction": "Al(CH3CH(CH2)CH3)2(iPr-amd) → Al(CH3CH(CH2)CH3)(iPr-amd)(CH3) + CH3CHCH2", "how": "C moves from C to Al through a ring of 4 atoms, and the bond between that Al and C breaks", "products_less_the_molecule": {"enthalpy_at_298_K_kJ_per_mol": {"ωB97M-V": 81.7, "PBE0-D3(BJ)": 90.2, "r²SCAN-D4": 79.5, "ωB97M(2)": 82.7}, "agreement": "They agree on its sign, and span 11 kJ/mol, or 13% of ωB97M-V's.", "the_same_in_plane_waves": {"rev-vdW-DF2": 75.9, "r²SCAN+rVV10": 82.3, "optB88-vdW": 75.7, "RPBE": 28.1}, "PBE0-D3(BJ)_entropy_at_298_K_and_1_bar_J_per_mol_K": 199}, "saddle": {"notes": "It's the lowest of 40 tries with the learned potential, refined in PBE0-D3(BJ). Only the potential's own saddle, which lies close by, was followed downhill to both sides.", "over_the_molecule": {"enthalpy_at_298_K_kJ_per_mol": {"ωB97M-V": 233.1, "PBE0-D3(BJ)": 230.3, "r²SCAN-D4": 214.1, "ωB97M(2)": 240.2}, "agreement": "They agree on its sign, and span 26 kJ/mol, or 11% of ωB97M-V's.", "the_same_in_plane_waves": {"rev-vdW-DF2": 211.8, "r²SCAN+rVV10": 214.1, "optB88-vdW": 210.0, "RPBE": 226.5}, "PBE0-D3(BJ)_entropy_at_298_K_and_1_bar_J_per_mol_K": -17}, "in_PBE0-D3(BJ)": {"imaginary_wavenumber_cm⁻¹": 423, "breaking": [{"bond": "C–C", "length_Å": 2.222, "PBE0_order": 0.36}, {"bond": "Al–C", "length_Å": 2.075, "PBE0_order": 0.42}], "forming": [{"bond": "Al–C", "length_Å": 2.225, "PBE0_order": 0.36}], "atoms_Å": "Al 0.000 0.000 0.000; C 1.215 -0.992 1.223; H 1.972 -0.281 1.578; H 1.765 -1.737 0.631; C 0.591 -1.695 2.428; H -0.041 -0.976 2.966; C -0.297 -2.853 1.993; H 0.301 -3.628 1.505; H -1.057 -2.529 1.279; H -0.805 -3.313 2.844; C 1.645 -2.188 3.412; H 2.312 -2.907 2.926; H 1.195 -2.681 4.279; H 2.260 -1.360 3.775; C 1.066 1.324 -1.190; H 0.623 1.263 -2.178; H 2.105 1.025 -1.110; C 0.561 2.296 -0.309; H 1.231 2.724 0.425; C -0.524 3.200 -0.794; H -0.060 3.940 -1.455; H -1.258 2.649 -1.382; H -1.038 3.732 0.005; C -0.340 1.535 1.574; H 0.544 1.558 2.210; H -0.857 2.489 1.644; H -1.025 0.788 1.997; C -2.678 -2.016 -2.035; H -3.362 -1.347 -2.560; H -2.247 -2.708 -2.752; H -3.267 -2.588 -1.316; C -1.616 -1.236 -1.327; N -1.882 -0.276 -0.428; C -3.228 -0.030 0.051; H -3.933 -0.441 -0.679; C -3.527 1.456 0.152; H -2.863 1.942 0.866; H -3.403 1.943 -0.816; H -4.555 1.613 0.483; C -3.492 -0.735 1.377; H -4.519 -0.567 1.709; H -2.822 -0.365 2.155; H -3.334 -1.811 1.287; N -0.331 -1.392 -1.486; C 0.292 -2.332 -2.385; H -0.305 -2.426 -3.302; C 0.409 -3.713 -1.750; H 0.871 -4.422 -2.441; H 1.022 -3.659 -0.849; H -0.570 -4.101 -1.463; C 1.662 -1.809 -2.784; H 2.158 -2.506 -3.461; H 1.583 -0.842 -3.281; H 2.290 -1.685 -1.900"}}, "forward_rate_at_300_°C": {"log10_per_s_in_100_Pa_of_N2": {"ωB97M-V": -8.8, "PBE0-D3(BJ)": -8.5, "r²SCAN-D4": -7.0, "ωB97M(2)": -9.4}, "in_ωB97M-V": {"at_high_pressure": {"log10_per_s": -8.8, "Arrhenius_energy_kJ_per_mol": 243, "log10_of_the_prefactor_per_s": 13.4}, "log10_of_the_share_of_10_Pa_of_this_reactant_that_this_step_alone_would_split_at_equilibrium": 0.0}}}, {"reaction": "Al(CH3CH(CH2)CH3)2(iPr-amd) → Al(CH3CH(CH3)NC(CH3)NCHCH3)(CH3CH(CH2)CH3)2 + CH3", "how": "a covalent bond breaks", "products_less_the_molecule": {"enthalpy_at_298_K_kJ_per_mol": {"ωB97M-V": 325.6, "PBE0-D3(BJ)": 307.3, "r²SCAN-D4": 281.2, "ωB97M(2)": 332.3}, "agreement": "They agree on its sign, and span 51 kJ/mol, or 16% of ωB97M-V's.", "the_same_in_plane_waves": {"rev-vdW-DF2": 300.7, "r²SCAN+rVV10": 283.8, "optB88-vdW": 295.9, "RPBE": 255.8}, "PBE0-D3(BJ)_entropy_at_298_K_and_1_bar_J_per_mol_K": 186}, "ceiling_on_the_forward_rate_at_300_°C": {"log10_per_s_in_100_Pa_of_N2": {"ωB97M-V": -9.9, "PBE0-D3(BJ)": -8.2, "r²SCAN-D4": -5.9, "ωB97M(2)": -10.5}, "in_ωB97M-V": {"at_high_pressure": {"log10_per_s": -9.9, "Arrhenius_energy_kJ_per_mol": 326, "log10_of_the_prefactor_per_s": 19.8}, "log10_of_the_share_of_10_Pa_of_this_reactant_that_this_step_alone_would_split_at_equilibrium": -7.9}}}, {"reaction": "Al(CH3CH(CH2)CH3)2(iPr-amd) → Al(CH3CH(CH2)CH3)(iPr-amd) + CH3CH(CH2)CH3", "how": "a ligand leaves the metal", "products_less_the_molecule": {"enthalpy_at_298_K_kJ_per_mol": {"ωB97M-V": 360.2, "PBE0-D3(BJ)": 328.1, "r²SCAN-D4": 312.7, "ωB97M(2)": 350.4}, "agreement": "They agree on its sign, and span 48 kJ/mol, or 13% of ωB97M-V's.", "the_same_in_plane_waves": {"rev-vdW-DF2": 320.7, "r²SCAN+rVV10": 312.2, "optB88-vdW": 324.8, "RPBE": 270.4}, "PBE0-D3(BJ)_entropy_at_298_K_and_1_bar_J_per_mol_K": 217}, "ceiling_on_the_forward_rate_at_300_°C": {"log10_per_s_in_100_Pa_of_N2": {"ωB97M-V": -11.5, "PBE0-D3(BJ)": -8.6, "r²SCAN-D4": -7.2, "ωB97M(2)": -10.6}, "in_ωB97M-V": {"at_high_pressure": {"log10_per_s": -11.5, "Arrhenius_energy_kJ_per_mol": 362, "log10_of_the_prefactor_per_s": 21.5}, "log10_of_the_share_of_10_Pa_of_this_reactant_that_this_step_alone_would_split_at_equilibrium": -8.6}}}, {"reaction": "Al(CH3CH(CH2)CH3)2(iPr-amd) → Al(CH3CH(CH2)CH3)2 + iPr-amd", "how": "a ligand leaves the metal", "products_less_the_molecule": {"enthalpy_at_298_K_kJ_per_mol": {"ωB97M-V": 525.6, "PBE0-D3(BJ)": 495.8, "r²SCAN-D4": 488.0, "ωB97M(2)": 520.1}, "agreement": "They agree on its sign, and span 38 kJ/mol, or 7% of ωB97M-V's.", "the_same_in_plane_waves": {"rev-vdW-DF2": 481.2, "r²SCAN+rVV10": 490.5, "optB88-vdW": 488.5, "RPBE": 405.0}, "PBE0-D3(BJ)_entropy_at_298_K_and_1_bar_J_per_mol_K": 225}, "ceiling_on_the_forward_rate_at_300_°C": {"log10_per_s_in_100_Pa_of_N2": {"ωB97M-V": -26.3, "PBE0-D3(BJ)": -23.6, "r²SCAN-D4": -22.8, "ωB97M(2)": -25.8}, "in_ωB97M-V": {"at_high_pressure": {"log10_per_s": -26.3, "Arrhenius_energy_kJ_per_mol": 526, "log10_of_the_prefactor_per_s": 21.7}, "log10_of_the_share_of_10_Pa_of_this_reactant_that_this_step_alone_would_split_at_equilibrium": -15.9}}}], "these_channels_together": {"conditions": "10 Pa of the vapour in 100 Pa of N2. In ωB97M-V at 300 °C the fastest is Al(CH3CH(CH2)CH3)2(iPr-amd) → AlH(CH3CH(CH2)CH3)(iPr-amd) + CH3C(CH2)CH3, which has the rate of its saddle. It's for single molecules, with no oligomer counted.", "fastest_of_them_at_300_°C": "the same in every method", "log10_of_the_forward_rate_per_s": {"100 °C": {"ωB97M-V": -13.9, "PBE0-D3(BJ)": -13.1, "r²SCAN-D4": -11.6, "ωB97M(2)": -14.4}, "200 °C": {"ωB97M-V": -8.2, "PBE0-D3(BJ)": -7.6, "r²SCAN-D4": -6.4, "ωB97M(2)": -8.6}, "300 °C": {"ωB97M-V": -4.5, "PBE0-D3(BJ)": -3.9, "r²SCAN-D4": -3.0, "ωB97M(2)": -4.8}, "400 °C": {"ωB97M-V": -1.8, "PBE0-D3(BJ)": -1.4, "r²SCAN-D4": -0.6, "ωB97M(2)": -2.1}}, "spread_across_methods_in_powers_of_ten": {"100 °C": 2.7, "200 °C": 2.2, "300 °C": 1.8, "400 °C": 1.5}, "°C_at_which_the_forward_rate_reaches_0.01_per_s": {"ωB97M-V": 390, "PBE0-D3(BJ)": 375, "r²SCAN-D4": 335, "ωB97M(2)": 405}, "°C_at_which_Al(CH3CH(CH2)CH3)2(iPr-amd) → AlH(CH3CH(CH2)CH3)(iPr-amd) + CH3C(CH2)CH3_alone_would_split_1%_of_10_Pa_of_its_reactant_at_equilibrium": {"ωB97M-V": 45, "PBE0-D3(BJ)": 65, "r²SCAN-D4": 40, "ωB97M(2)": 40}}, "species": [{"species": "Al(CH3CH(CH2)CH3)2(iPr-amd)", "spin_in_ωB97M-V": "singlet", "in_PBE0-D3(BJ)": {"ligands": [{"ligand": "CH3CH(CH2)CH3", "count": 2, "distances_Å": {"Al–C": [1.976]}, "summed_bond_order": 0.79, "intrinsic_charge_e": -0.39}, {"ligand": "iPr-amd", "count": 1, "distances_Å": {"Al–N": [1.94, 1.941]}, "summed_bond_order": 1.02, "intrinsic_charge_e": -0.27}], "centre's_charge_e": {"intrinsic": 1.06, "Bader": 2.38}, "dipole_moment_D": 3.75, "highest_filled_level_eV": -6.25, "orbital_gap_eV": 5.82, "zero_point_energy_kJ_per_mol": 1280.1, "entropy_at_298_K_J_per_mol_K": 709, "atoms_Å": "Al 0.000 0.000 0.000; C 0.932 -0.588 1.640; H 0.683 0.100 2.462; H 1.999 -0.401 1.446; C 0.762 -2.026 2.133; H 0.927 -2.706 1.287; C 1.781 -2.381 3.209; H 1.653 -1.732 4.081; H 2.802 -2.244 2.845; H 1.676 -3.417 3.544; C -0.648 -2.280 2.647; H -0.868 -1.620 3.492; H -0.769 -3.310 2.992; H -1.395 -2.089 1.875; C 0.498 1.787 -0.679; H 1.434 1.696 -1.252; H 0.772 2.392 0.196; C -0.517 2.560 -1.523; H -1.454 2.630 -0.954; C -0.052 3.982 -1.811; H 0.142 4.528 -0.885; H 0.878 3.969 -2.387; H -0.794 4.544 -2.386; C -0.827 1.836 -2.825; H -1.560 2.382 -3.424; H 0.082 1.732 -3.426; H -1.217 0.833 -2.642; C -2.516 -2.426 -1.607; H -2.888 -2.053 -2.564; H -2.039 -3.388 -1.788; H -3.371 -2.569 -0.949; C -1.548 -1.453 -1.024; N -1.870 -0.484 -0.177; C -3.200 -0.184 0.294; H -3.710 -1.115 0.581; C -4.037 0.512 -0.772; H -3.560 1.448 -1.069; H -4.145 -0.106 -1.665; H -5.037 0.737 -0.394; C -3.083 0.682 1.536; H -4.068 0.920 1.940; H -2.581 1.621 1.291; H -2.503 0.177 2.310; N -0.246 -1.448 -1.269; C 0.448 -2.352 -2.153; H 0.058 -3.371 -2.021; C 1.918 -2.365 -1.774; H 2.479 -3.049 -2.412; H 2.345 -1.365 -1.893; H 2.053 -2.670 -0.736; C 0.270 -1.956 -3.614; H 0.800 -2.649 -4.271; H -0.782 -1.954 -3.903; H 0.664 -0.952 -3.779"}}, {"species": "Al(CH3CH(CH2)CH3)(iPr-amd)", "spin_in_ωB97M-V": "doublet", "in_PBE0-D3(BJ)": {"ligands": [{"ligand": "CH3CH(CH2)CH3", "count": 1, "distances_Å": {"Al–C": [1.987]}, "summed_bond_order": 0.82, "intrinsic_charge_e": -0.37}, {"ligand": "iPr-amd", "count": 1, "distances_Å": {"Al–N": [1.94, 1.94]}, "summed_bond_order": 1.08, "intrinsic_charge_e": -0.29}], "centre's_charge_e": {"intrinsic": 0.66, "Bader": 1.65}, "atoms_Å": "Al 0.000 0.000 0.000; C 0.522 1.802 -0.655; H 1.446 1.688 -1.241; H 0.813 2.403 0.215; C -0.510 2.570 -1.485; H -1.442 2.628 -0.907; C -0.055 3.998 -1.761; H 0.141 4.536 -0.832; H 0.871 3.995 -2.344; H -0.805 4.559 -2.327; C -0.824 1.855 -2.790; H -1.566 2.402 -3.377; H 0.080 1.764 -3.400; H -1.206 0.848 -2.614; C -2.490 -2.474 -1.577; H -2.795 -2.196 -2.588; H -2.016 -3.453 -1.634; H -3.385 -2.547 -0.963; C -1.542 -1.459 -1.032; N -1.869 -0.485 -0.190; C -3.195 -0.209 0.304; H -3.690 -1.149 0.586; C -4.050 0.484 -0.750; H -3.589 1.430 -1.041; H -4.151 -0.128 -1.647; H -5.051 0.691 -0.364; C -3.079 0.644 1.554; H -4.064 0.862 1.970; H -2.594 1.595 1.317; H -2.482 0.140 2.315; N -0.241 -1.425 -1.295; C 0.461 -2.325 -2.176; H 0.038 -3.335 -2.086; C 1.918 -2.392 -1.754; H 2.477 -3.074 -2.397; H 2.377 -1.403 -1.830; H 2.009 -2.729 -0.721; C 0.336 -1.885 -3.630; H 0.859 -2.577 -4.292; H -0.708 -1.837 -3.944; H 0.768 -0.890 -3.757"}}, {"species": "CH3CH(CH2)CH3", "spin_in_ωB97M-V": "doublet", "in_PBE0-D3(BJ)": {"bond_lengths_Å": {"C–H": [1.08, 1.09, 1.1], "C–C": [1.48, 1.52]}, "atoms_Å": "C 0.000 0.000 0.000; H -0.539 0.512 0.787; H -0.554 -0.681 -0.634; C 1.479 0.079 -0.081; H 1.898 -0.704 0.575; C 1.981 -0.205 -1.493; H 1.623 0.559 -2.188; H 3.072 -0.210 -1.528; H 1.628 -1.175 -1.850; C 1.999 1.418 0.432; H 3.091 1.441 0.431; H 1.659 1.609 1.452; H 1.643 2.235 -0.199"}}, {"species": "Al(CH3CH(CH2)CH3)2", "spin_in_ωB97M-V": "doublet", "in_PBE0-D3(BJ)": {"ligands": [{"ligand": "CH3CH(CH2)CH3", "count": 2, "distances_Å": {"Al–C": [1.987]}, "summed_bond_order": 0.85, "intrinsic_charge_e": -0.34}], "centre's_charge_e": {"intrinsic": 0.68, "Bader": 1.47}, "atoms_Å": "Al 0.000 0.000 0.000; C -1.522 0.877 0.929; H -2.450 0.508 0.472; H -1.537 0.475 1.952; C -1.544 2.407 0.959; H -0.649 2.756 1.487; C -2.757 2.932 1.717; H -2.780 2.548 2.739; H -3.681 2.617 1.224; H -2.758 4.024 1.765; C -1.507 2.980 -0.450; H -2.370 2.636 -1.027; H -1.528 4.072 -0.442; H -0.604 2.674 -0.987; C 1.762 0.878 -0.270; H 1.786 1.211 -1.318; H 2.534 0.098 -0.211; C 2.132 2.033 0.662; H 1.390 2.830 0.537; C 2.097 1.590 2.118; H 2.362 2.405 2.794; H 2.807 0.774 2.287; H 1.104 1.233 2.408; C 3.496 2.616 0.315; H 3.748 3.461 0.961; H 4.276 1.858 0.433; H 3.524 2.961 -0.721"}}, {"species": "iPr-amd", "spin_in_ωB97M-V": "doublet", "in_PBE0-D3(BJ)": {"bond_lengths_Å": {"C–H": [1.09, 1.1], "C–C": [1.51, 1.52, 1.53], "C–N": [1.32, 1.33, 1.44]}, "atoms_Å": "C 0.000 0.000 0.000; H 1.055 0.086 0.268; H -0.540 -0.434 0.837; H -0.375 1.010 -0.178; C -0.184 -0.879 -1.209; N 0.316 -0.614 -2.399; C 1.020 0.620 -2.627; H 1.411 1.052 -1.697; C 0.039 1.618 -3.239; H 0.549 2.557 -3.464; H -0.374 1.214 -4.165; H -0.789 1.828 -2.560; C 2.184 0.353 -3.568; H 2.729 1.276 -3.774; H 1.819 -0.057 -4.511; H 2.878 -0.367 -3.132; N -0.921 -1.972 -1.010; C -1.148 -2.871 -2.114; H -0.371 -2.765 -2.876; C -1.168 -4.294 -1.579; H -1.952 -4.409 -0.828; H -1.352 -5.001 -2.390; H -0.214 -4.548 -1.114; C -2.487 -2.502 -2.749; H -3.285 -2.529 -2.004; H -2.443 -1.500 -3.177; H -2.729 -3.211 -3.543"}}, {"species": "Al(CH3CH(CH3)NC(CH3)NCHCH3)(CH3CH(CH2)CH3)2", "spin_in_ωB97M-V": "doublet", "in_PBE0-D3(BJ)": {"ligands": [{"ligand": "CH3CH(CH2)CH3", "count": 2, "distances_Å": {"Al–C": [1.972]}, "summed_bond_order": 0.8, "intrinsic_charge_e": -0.39}, {"ligand": "CH3CH(CH3)NC(CH3)NCHCH3", "count": 1, "distances_Å": {"Al–N": [1.932, 1.969]}, "summed_bond_order": 0.99, "intrinsic_charge_e": -0.29}], "centre's_charge_e": {"intrinsic": 1.07, "Bader": 2.37}, "atoms_Å": "Al 0.000 0.000 0.000; C 1.052 -0.504 1.589; H 0.705 0.078 2.456; H 2.069 -0.127 1.401; C 1.131 -1.980 1.983; H 1.400 -2.564 1.093; C 2.205 -2.228 3.035; H 1.978 -1.670 3.949; H 3.185 -1.899 2.683; H 2.278 -3.287 3.300; C -0.213 -2.496 2.478; H -0.527 -1.941 3.368; H -0.161 -3.553 2.749; H -0.992 -2.375 1.723; C 0.316 1.804 -0.727; H 1.283 1.790 -1.254; H 0.486 2.466 0.134; C -0.732 2.433 -1.645; H -1.693 2.438 -1.115; C -0.393 3.879 -1.986; H -0.289 4.482 -1.081; H 0.556 3.928 -2.527; H -1.162 4.339 -2.614; C -0.916 1.621 -2.919; H -1.663 2.072 -3.577; H 0.026 1.567 -3.474; H -1.229 0.598 -2.703; C 2.068 -1.943 -2.274; H 2.604 -2.784 -2.714; H 2.549 -1.695 -1.323; H 2.213 -1.079 -2.937; C 0.635 -2.267 -2.081; H 0.164 -3.062 -2.647; N -0.110 -1.493 -1.279; C -1.418 -1.621 -1.018; C -2.257 -2.691 -1.612; H -1.811 -3.669 -1.408; H -3.270 -2.679 -1.220; H -2.300 -2.579 -2.700; N -1.801 -0.684 -0.149; C -3.149 -0.504 0.329; H -3.582 -1.483 0.578; C -4.034 0.160 -0.720; H -5.054 0.275 -0.349; H -3.642 1.148 -0.969; H -4.069 -0.426 -1.640; C -3.101 0.322 1.602; H -4.102 0.471 2.008; H -2.488 -0.168 2.360; H -2.670 1.305 1.395"}}, {"species": "CH3", "spin_in_ωB97M-V": "doublet", "in_PBE0-D3(BJ)": {"bond_lengths_Å": {"C–H": [1.08]}, "atoms_Å": "C 0.000 0.000 0.000; H 0.208 0.568 0.894; H -0.318 -1.029 0.076; H 0.110 0.460 -0.970"}}, {"species": "AlH(CH3CH(CH2)CH3)(iPr-amd)", "spin_in_ωB97M-V": "singlet", "in_PBE0-D3(BJ)": {"ligands": [{"ligand": "CH3CH(CH2)CH3", "count": 1, "distances_Å": {"Al–C": [1.973]}, "summed_bond_order": 0.8, "intrinsic_charge_e": -0.39}, {"ligand": "iPr-amd", "count": 1, "distances_Å": {"Al–N": [1.935, 1.937]}, "summed_bond_order": 1.02, "intrinsic_charge_e": -0.28}, {"ligand": "H", "count": 1, "distances_Å": {"Al–H": [1.598]}, "summed_bond_order": 0.89, "intrinsic_charge_e": -0.25}], "centre's_charge_e": {"intrinsic": 0.93, "Bader": 2.36}, "atoms_Å": "Al 0.000 0.000 0.000; C 1.567 0.729 0.951; H 1.407 1.812 1.041; H 2.447 0.635 0.296; C 1.918 0.157 2.326; H 1.032 0.244 2.970; C 2.279 -1.319 2.243; H 2.520 -1.728 3.227; H 1.463 -1.908 1.821; H 3.155 -1.460 1.602; C 3.043 0.937 2.995; H 2.786 1.994 3.093; H 3.957 0.875 2.395; H 3.271 0.549 3.992; C -1.467 -3.535 0.352; H -0.809 -4.178 0.940; H -1.580 -3.989 -0.631; H -2.437 -3.504 0.845; C -0.871 -2.172 0.242; N -1.195 -1.139 1.010; C -2.150 -1.159 2.091; H -3.045 -1.715 1.782; C -1.577 -1.825 3.336; H -2.310 -1.828 4.146; H -0.690 -1.286 3.674; H -1.286 -2.858 3.139; C -2.570 0.270 2.384; H -3.312 0.302 3.183; H -1.705 0.858 2.703; H -2.993 0.741 1.496; N 0.053 -1.826 -0.643; C 0.643 -2.697 -1.629; H -0.116 -3.398 -2.002; C 1.114 -1.856 -2.802; H 0.288 -1.288 -3.231; H 1.879 -1.147 -2.473; H 1.551 -2.483 -3.581; C 1.792 -3.507 -1.042; H 2.227 -4.168 -1.795; H 1.460 -4.121 -0.203; H 2.573 -2.837 -0.677; H -0.762 0.964 -1.021"}}, {"species": "CH3C(CH2)CH3", "spin_in_ωB97M-V": "singlet", "in_PBE0-D3(BJ)": {"bond_lengths_Å": {"C–H": [1.08, 1.09], "C–C": [1.33, 1.5]}, "atoms_Å": "C 0.000 0.000 0.000; H -0.482 0.463 -0.853; H 0.556 0.648 0.667; C -0.087 -1.308 0.218; C 0.572 -1.965 1.389; H 1.279 -2.731 1.056; H -0.168 -2.475 2.014; H 1.108 -1.246 2.008; C -0.849 -2.218 -0.691; H -1.301 -1.676 -1.521; H -1.642 -2.738 -0.144; H -0.194 -2.993 -1.101"}}, {"species": "Al(CH3CH(CH2)CH3)(iPr-amd)(CH3)", "spin_in_ωB97M-V": "singlet", "in_PBE0-D3(BJ)": {"ligands": [{"ligand": "CH3CH(CH2)CH3", "count": 1, "distances_Å": {"Al–C": [1.975]}, "summed_bond_order": 0.78, "intrinsic_charge_e": -0.4}, {"ligand": "CH3", "count": 1, "distances_Å": {"Al–C": [1.965]}, "summed_bond_order": 0.81, "intrinsic_charge_e": -0.41}, {"ligand": "iPr-amd", "count": 1, "distances_Å": {"Al–N": [1.942, 1.942]}, "summed_bond_order": 1.01, "intrinsic_charge_e": -0.28}], "centre's_charge_e": {"intrinsic": 1.09, "Bader": 2.38}, "atoms_Å": "Al 0.000 0.000 0.000; C 1.742 0.804 0.471; H 2.192 1.206 -0.450; H 1.525 1.692 1.080; C 2.786 -0.052 1.189; H 2.328 -0.458 2.101; C 3.997 0.768 1.617; H 3.702 1.600 2.260; H 4.728 0.162 2.160; H 4.498 1.191 0.740; C 3.227 -1.232 0.335; H 3.961 -1.852 0.855; H 3.689 -0.876 -0.591; H 2.381 -1.864 0.059; C -1.542 1.203 -0.194; H -2.454 0.661 -0.456; H -1.375 1.954 -0.974; H -1.744 1.756 0.729; C -0.643 -3.749 -0.593; H -1.291 -3.875 -1.459; H 0.292 -4.273 -0.802; H -1.111 -4.216 0.270; C -0.365 -2.302 -0.349; N -0.426 -1.702 0.832; C -0.709 -2.347 2.091; H -1.549 -3.044 1.967; C -1.134 -1.284 3.088; H -1.381 -1.729 4.053; H -0.321 -0.569 3.243; H -2.004 -0.735 2.723; C 0.491 -3.131 2.608; H 0.796 -3.906 1.902; H 0.260 -3.612 3.561; H 1.341 -2.462 2.755; N -0.013 -1.446 -1.295; C 0.056 -1.750 -2.702; H 0.296 -2.813 -2.834; C -1.275 -1.467 -3.390; H -2.080 -2.060 -2.951; H -1.223 -1.696 -4.456; H -1.537 -0.414 -3.274; C 1.177 -0.937 -3.328; H 2.130 -1.155 -2.846; H 0.977 0.131 -3.212; H 1.266 -1.151 -4.394"}}, {"species": "CH3CHCH2", "spin_in_ωB97M-V": "singlet", "in_PBE0-D3(BJ)": {"bond_lengths_Å": {"C–H": [1.08, 1.09], "C–C": [1.32, 1.49]}, "atoms_Å": "C 0.000 0.000 0.000; H 0.525 0.502 0.806; H -0.525 0.626 -0.711; C 0.003 -1.321 -0.107; H -0.538 -1.779 -0.932; C 0.697 -2.253 0.824; H 1.432 -2.864 0.292; H 1.212 -1.713 1.619; H -0.012 -2.948 1.284"}}], "relaxed_again_in_plane_waves": {"method": "From the same search, relaxed in rev-vdW-DF2 with the spin held, and with vibrations by finite differences. Its entropy is harmonic, at 1 bar, with softer modes raised to 50 cm⁻¹.", "species": [{"species": "Al(CH3CH(CH2)CH3)2(iPr-amd)", "in_rev-vdW-DF2": {"spin": "singlet", "entropy_at_298_K_J_per_mol_K": 747, "wavenumbers_cm⁻¹_(imaginary_as_negative)": "26 32 44 49 53 56 62 72 87 101 117 119 123 140 157 176 215 221 226 228 234 237 241 262 265 268 276 284 294 352 368 373 377 384 392 406 429 438 459 477 556 575 601 614 627 648 661 804 806 823 823 866 895 895 899 900 922 927 929 930 932 936 936 991 999 1008 1009 1050 1057 1061 1106 1113 1138 1146 1147 1152 1159 1164 1165 1189 1190 1245 1295 1297 1297 1300 1305 1307 1310 1318 1342 1342 1346 1346 1350 1361 1361 1366 1368 1389 1391 1410 1424 1429 1432 1433 1434 1436 1437 1438 1438 1446 1447 1449 1449 1452 1456 1457 1459 1476 1500 2859 2865 2867 2868 2876 2877 2904 2910 2918 2918 2924 2924 2938 2938 2942 2942 2957 2978 2978 2984 2985 2995 2996 3005 3005 3006 3008 3012 3012 3015 3016 3019 3024 3027 3043"}}]}, "run_times": ["search over shapes, conformers and spins, with the learned potential OrbMol-v2, 7 runs (27 to 54 atoms): 154 to 1,174 s each on 16 vCPUs (AMD EPYC).", "rev-vdW-DF2 relaxations and vibrations in plane waves, in the DFT code (54 atoms): 2,594 s on 32 vCPUs (AMD EPYC).", "single points in four functionals in plane waves, in the DFT code, 5 runs (50 to 54 atoms): 68 to 313 s each on 32 vCPUs (AMD EPYC).", "PBE0-D3(BJ) relaxations and vibrations, in the DFT code, 2 runs (50 to 54 atoms): 368 to 902 s each on 32 vCPUs (AMD EPYC).", "single points in four functionals, with PBE0's charges and bond orders, in the DFT code, 4 runs (50 to 54 atoms): 204 to 338 s each on 32 vCPUs (AMD EPYC).", "survey of the ways to fall apart, with the learned potential OrbMol-v2 (54 atoms): 308 s on 16 vCPUs (AMD EPYC).", "PBE0-D3(BJ) relaxations and vibrations, in the DFT code, 3 runs (41 to 45 atoms): 544 to 1,134 s each on 16 vCPUs (AMD EPYC).", "single points in four functionals, with PBE0's charges and bond orders, in the DFT code, 3 runs (41 to 45 atoms): 247 to 374 s each on 16 vCPUs (AMD EPYC).", "single points in four functionals in plane waves, in the DFT code, 4 runs (27 to 45 atoms): 144 to 196 s each on 16 vCPUs (AMD EPYC).", "search over shapes, conformers and spins, with the learned potential OrbMol-v2, 4 runs (4 to 13 atoms): 16 to 32 s each on 4 vCPUs (AMD EPYC, Intel Xeon).", "PBE0-D3(BJ) relaxations and vibrations, in the DFT code, 4 runs (4 to 13 atoms): 8 to 33 s each on 4 vCPUs (AMD EPYC).", "single points in four functionals, with PBE0's charges and bond orders, in the DFT code, 4 runs (4 to 13 atoms): 8 to 28 s each on 4 vCPUs (AMD EPYC).", "single points in four functionals in plane waves, in the DFT code, 5 runs (4 to 27 atoms): 65 to 232 s each on 8 vCPUs (AMD EPYC).", "PBE0-D3(BJ) relaxations and vibrations, in the DFT code, 2 runs (27 atoms): 187 to 463 s each on 8 vCPUs (AMD EPYC).", "single points in four functionals, with PBE0's charges and bond orders, in the DFT code, 2 runs (27 atoms): 127 to 200 s each on 8 vCPUs (AMD EPYC).", "single points in four functionals in plane waves, in the DFT code, in which at least one calculation stopped for want of memory (27 atoms): 96 s on 8 vCPUs (AMD EPYC).", "search for a saddle point, with the learned potential OrbMol-v2, 6 runs (54 atoms): 2,825 to 4,324 s each on 16 vCPUs (AMD EPYC).", "PBE0-D3(BJ) saddle search and vibrations, in the DFT code, 2 runs (54 atoms): 317 to 339 s each on 32 vCPUs (AMD EPYC)."]}